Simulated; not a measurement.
{"material": "amorphous SiO₂/largely crystalline HfO₂ with an oxide layer of 75% Zr and 25% Hg", "family": "dipole layers between amorphous silica and largely crystalline hafnia", "design": {"dopant": "Zr", "codopant": "Hg", "share": 25}, "added_cations_1e14_per_cm2": {"Hg": 1.81, "Zr": 5.44}, "method": "Learned potentials made this structure. NEP89 quenched the two films, and PET-MAD relaxed them, and then, with every mass set to 25 u, melted the middle of the stack at 5000 K, held it at 3200 K for 4.5 ps, cooled it to 1400 K in 9 ps and then to 100 K, and relaxed it. r²SCAN at 500 eV (PAW, Γ point, dipole correction) then relaxed it for up to 12 steps, towards 0.12 eV/Å. Atoms tagged 0 stayed where the potentials put them, and those tagged 2 moved as one body. The undoped stacks' and crystalline oxides' values were calculated beforehand in the DFT code, with the same PAW files. A threshold shift is the vacuum step of a blank, which is the same stack with a layer of HfO₂, less this stack's.", "check_against_measurements": "This method missed its check: for six elements, differences between mean shifts were 0.32 V off, where 0.25 was allowed and predicting no change gives 0.44. That supports a large change's direction, and not its size. The other quantities are unchecked. No measured shift was compared for Hg. No measured shift was compared for Zr.", "limits": "There is no silicon channel, gate metal or fixed charge, and the layer was put at the interface by hand. The potentials have no explicit long-range electrostatics. PET-MAD's energies favour large dipoles more than r²SCAN's do, so it probably exaggerates differences between layers. The slab's free faces can set its gap. The melt's height is fixed by an assumed volume for each oxide, which the added thickness mostly repeats.", "note": "This is one small glass. Its step scatters from glass to glass by 0.6 to 1.2 V, depending on the layer, so only the mean of many is a prediction. A state's shares are as the DFT code divides it among the atoms, and another division would give other shares.", "zero_of_the_shifts": "The blank only adds HfO₂ to HfO₂, which should shift nothing, yet its vacuum step lies 0.26 ± 0.05 V from that of the stack with no layer, for an unknown cause. So the zero of these shifts is unsure by about that much, and those from the blank were mostly more negative than the measured ones.", "threshold_shift_of_all_cells_V": {"mean": -0.465, "standard_error": 0.078, "cells": 104, "mean_from_the_stack_with_no_layer": -0.166}, "r2SCAN": {"vacuum_step_hafnia_less_silica_eV": -1.712, "slab_gap_eV": 4.012, "highest_filled_state_shares": {"O": 0.92, "Si": 0.04, "Hf": 0.0, "Hg": 0.04, "Zr": 0.0}, "lowest_empty_state_shares": {"O": 0.51, "Si": 0.06, "Hf": 0.0, "Hg": 0.4, "Zr": 0.02}, "threshold_shift_V": 0.289, "largest_force_left_eV_per_angstrom": 0.216, "dopants": {"Hg": {"effective_coordination_number": 2.31, "oxygen_bond_angstrom": 2.045, "share_of_its_oxygens_on_Si": 1.0, "share_of_its_oxygens_on_Hf": 0.0}, "Zr": {"effective_coordination_number": 4.49, "oxygen_bond_angstrom": 2.022, "share_of_its_oxygens_on_Si": 0.48, "share_of_its_oxygens_on_Hf": 0.48}}, "Si_O_Si_bridges": 40, "oxygens_on_one_Si": 16, "O_O_bonds": 0}, "structure_from_the_learned_potentials": {"cell_angstrom": [10.5, 10.5, 29.0], "elements": "O O Si O O O O O O Si Si O Si Si Si O O O Si O O O Si O O O Si Si O O Si O O O Si O Si O O Si O O O O O Si O Si O Si Si O O Si Si Si O O O O O Si O O O O Si Si O O O O Hf Hf O Hf O O Hf O Hf O O Hf Hf O Hf O Hf O O O O O O Hf O O O O O Hf O Hf O O Hf Hf O O Hf O O O O O O O O O Hf O O O O Hf O O Hf Hf Hf O O Hf O Hf Hf O O O O O Hf O Hg O Hg O Zr O O O O O O O O Zr Zr O Zr Zr O O Zr O", "tags": "1000010001111101010001000001111010010001110111011001110010010001001010101112121211112221212222111111221111212121222121221211221211112222222211221111111111111111111111", "positions_angstrom": [[5.388, 4.558, 10.021], [2.27, 1.735, 8.277], [4.449, 5.534, 6.079], [8.019, 7.15, 5.087], [8.524, 3.012, 6.311], [8.436, 4.963, 10.602], [5.318, 6.712, 5.338], [0.569, 9.319, 8.527], [6.514, 10.289, 7.577], [2.753, 0.728, 9.505], [3.899, 8.655, 13.322], [5.779, 8.745, 9.599], [0.849, 5.278, 16.51], [4.446, 2.084, 11.647], [6.81, 8.898, 8.394], [8.972, 3.387, 13.942], [5.598, 1.404, 5.714], [8.343, 9.003, 9.007], [6.651, 0.181, 5.979], [6.735, 7.722, 7.285], [9.37, 0.597, 7.73], [6.084, 2.182, 11.697], [8.494, 4.187, 7.424], [1.124, 5.967, 8.202], [9.398, 8.479, 6.778], [2.342, 7.92, 7.056], [1.857, 1.486, 6.689], [9.676, 4.039, 10.123], [4.068, 1.227, 10.316], [4.918, 9.194, 14.452], [9.602, 2.345, 12.89], [7.057, 4.287, 8.124], [0.921, 7.364, 10.435], [2.818, 5.676, 5.985], [5.484, 4.293, 8.469], [3.111, 0.626, 15.808], [4.62, 2.615, 6.212], [8.17, 0.663, 5.542], [8.886, 5.684, 7.008], [6.001, 8.764, 11.2], [1.6, 0.552, 10.623], [7.071, 7.598, 11.499], [1.88, 10.378, 6.457], [4.548, 8.505, 11.864], [0.628, 4.713, 10.327], [1.477, 5.979, 9.812], [4.791, 5.529, 7.675], [2.251, 7.246, 15.033], [6.542, 10.145, 11.792], [1.972, 9.331, 7.691], [1.638, 6.504, 6.736], [9.798, 2.939, 11.359], [0.761, 7.623, 14.421], [4.22, 4.947, 11.1], [9.27, 1.555, 6.407], [6.573, 7.714, 5.665], [3.028, 5.758, 10.344], [0.367, 1.914, 6.13], [4.869, 4.063, 5.48], [8.096, 1.105, 10.178], [4.868, 2.918, 7.813], [9.285, 6.987, 6.125], [3.149, 9.836, 8.683], [5.182, 5.594, 12.22], [9.59, 3.572, 8.452], [6.321, 9.27, 5.192], [7.293, 1.056, 11.57], [9.541, 9.507, 8.034], [3.862, 1.506, 13.035], [3.066, 2.214, 5.892], [2.548, 9.589, 13.305], [0.346, 6.641, 5.734], [4.907, 4.263, 19.715], [8.418, 4.341, 19.725], [10.132, 0.432, 20.248], [3.11, 0.703, 22.376], [6.472, 0.422, 20.154], [8.36, 9.795, 21.897], [4.895, 9.536, 19.793], [6.608, 7.39, 23.911], [10.234, 1.746, 18.612], [7.016, 6.967, 16.417], [10.226, 5.706, 20.198], [6.336, 1.593, 18.154], [10.109, 5.951, 22.387], [3.106, 4.577, 23.861], [8.363, 3.286, 23.484], [2.926, 8.119, 16.243], [4.861, 8.538, 23.481], [6.699, 8.401, 19.696], [1.361, 7.067, 22.095], [4.858, 1.822, 22.09], [4.86, 7.069, 22.093], [3.107, 9.827, 23.844], [4.757, 8.243, 18.047], [8.352, 9.669, 19.778], [3.136, 3.163, 20.141], [8.329, 0.745, 18.476], [9.05, 3.438, 17.952], [1.321, 8.055, 18.374], [10.108, 7.389, 23.91], [3.11, 5.95, 22.387], [3.115, 0.423, 20.292], [1.373, 4.273, 19.829], [4.546, 0.333, 18.221], [10.112, 6.39, 16.521], [6.609, 5.953, 22.384], [3.022, 1.717, 18.696], [10.113, 2.136, 23.904], [6.748, 3.157, 19.507], [8.36, 8.541, 23.482], [4.782, 5.684, 18.239], [8.365, 4.545, 21.904], [1.364, 1.821, 22.085], [1.355, 9.793, 21.897], [4.678, 2.843, 18.149], [6.612, 9.833, 23.853], [3.166, 8.398, 20.002], [4.865, 9.794, 21.898], [10.114, 4.579, 23.862], [1.336, 9.519, 19.826], [3.11, 2.133, 23.911], [6.506, 5.615, 20.218], [1.327, 5.522, 18.097], [4.855, 4.543, 21.905], [4.859, 3.286, 23.486], [9.998, 8.433, 20.117], [6.61, 4.58, 23.855], [3.094, 7.033, 18.498], [6.456, 6.861, 18.339], [10.056, 7.069, 18.617], [3.022, 5.723, 20.139], [8.358, 7.07, 22.093], [10.112, 0.702, 22.377], [6.61, 2.139, 23.907], [1.36, 8.537, 23.482], [6.61, 0.704, 22.379], [3.112, 7.387, 23.913], [10.109, 9.831, 23.852], [8.361, 1.821, 22.091], [1.373, 0.396, 18.374], [6.393, 10.184, 16.793], [1.362, 3.286, 23.483], [1.36, 4.542, 21.902], [10.107, 0.705, 10.351], [10.134, 3.137, 20.153], [0.815, 7.54, 12.398], [3.666, 3.513, 11.576], [8.342, 10.264, 16.472], [8.135, 6.125, 13.671], [8.655, 9.075, 14.951], [1.425, 2.9, 18.287], [0.35, 3.907, 15.952], [2.146, 5.764, 15.685], [7.254, 2.067, 16.42], [8.851, 8.744, 17.85], [8.303, 5.986, 18.525], [2.298, 0.904, 13.995], [4.412, 9.643, 16.322], [8.422, 1.202, 12.755], [9.033, 2.963, 15.928], [7.193, 5.746, 11.986], [9.864, 1.228, 16.428], [3.295, 7.203, 13.782], [8.588, 7.16, 15.273], [0.495, 1.692, 13.446]]}, "structure_after_r2SCAN": {"cell_angstrom": [10.5, 10.5, 29.0], "elements": "O O Si O O O O O O Si Si O Si Si Si O O O Si O O O Si O O O Si Si O O Si O O O Si O Si O O Si O O O O O Si O Si O Si Si O O Si Si Si O O O O O Si O O O O Si Si O O O O Hf Hf O Hf O O Hf O Hf O O Hf Hf O Hf O Hf O O O O O O Hf O O O O O Hf O Hf O O Hf Hf O O Hf O O O O O O O O O Hf O O O O Hf O O Hf Hf Hf O O Hf O Hf Hf O O O O O Hf O Hg O Hg O Zr O O O O O O O O Zr Zr O Zr Zr O O Zr O", "tags": "1000010001111101010001000001111010010001110111011001110010010001001010101112121211112221212222111111221111212121222121221211221211112222222211221111111111111111111111", "positions_angstrom": [[5.34, 4.564, 10.02], [2.27, 1.735, 8.277], [4.449, 5.534, 6.079], [8.019, 7.15, 5.087], [8.524, 3.012, 6.311], [8.383, 4.979, 10.646], [5.318, 6.712, 5.338], [0.569, 9.319, 8.527], [6.514, 10.289, 7.577], [2.726, 0.721, 9.497], [3.606, 8.526, 13.129], [5.81, 8.668, 9.615], [-0.056, 5.685, 16.271], [4.389, 2.031, 11.612], [6.81, 8.898, 8.394], [8.484, 3.501, 13.57], [5.598, 1.404, 5.714], [8.348, 8.98, 8.997], [6.651, 0.181, 5.979], [6.735, 7.722, 7.285], [9.37, 0.597, 7.73], [6.024, 2.09, 11.682], [8.494, 4.187, 7.424], [1.124, 5.967, 8.202], [9.398, 8.479, 6.778], [2.342, 7.92, 7.056], [1.857, 1.486, 6.689], [9.597, 4.054, 10.107], [4.059, 1.164, 10.284], [4.444, 9.149, 14.357], [9.332, 2.374, 12.774], [7.057, 4.287, 8.124], [0.766, 7.336, 10.331], [2.818, 5.676, 5.985], [5.484, 4.293, 8.469], [2.446, 0.494, 15.385], [4.62, 2.615, 6.212], [8.17, 0.663, 5.542], [8.886, 5.684, 7.008], [5.949, 8.599, 11.226], [1.556, 0.649, 10.635], [7.016, 7.439, 11.589], [1.88, 10.378, 6.457], [4.49, 8.233, 11.822], [0.563, 4.687, 10.356], [1.401, 5.952, 9.814], [4.791, 5.529, 7.675], [1.711, 7.355, 14.832], [6.398, 10.007, 11.858], [1.972, 9.331, 7.691], [1.638, 6.504, 6.736], [9.613, 2.846, 11.22], [0.412, 8.115, 14.202], [4.129, 4.899, 11.076], [9.27, 1.555, 6.407], [6.573, 7.714, 5.665], [2.943, 5.75, 10.366], [0.367, 1.914, 6.13], [4.869, 4.063, 5.48], [7.992, 0.886, 10.193], [4.868, 2.918, 7.813], [9.285, 6.987, 6.125], [3.149, 9.836, 8.683], [5.066, 5.475, 12.258], [9.59, 3.572, 8.452], [6.321, 9.27, 5.192], [7.17, 0.897, 11.573], [9.541, 9.507, 8.034], [3.753, 1.452, 12.967], [3.066, 2.214, 5.892], [2.358, 9.506, 12.752], [0.346, 6.641, 5.734], [4.023, 4.557, 19.506], [7.512, 4.691, 19.461], [9.225, 0.818, 20.012], [2.19, 1.058, 22.15], [5.567, 0.797, 19.901], [7.44, 10.15, 21.671], [3.979, 9.923, 19.59], [5.689, 7.745, 23.684], [9.315, 2.14, 18.355], [5.836, 7.396, 16.308], [9.313, 6.071, 19.954], [5.445, 1.912, 17.899], [9.19, 6.306, 22.161], [2.186, 4.932, 23.635], [7.443, 3.641, 23.258], [2.331, 8.074, 16.156], [3.941, 8.893, 23.255], [5.829, 8.764, 19.569], [0.441, 7.422, 21.869], [3.938, 2.176, 21.864], [3.94, 7.424, 21.866], [2.188, 10.182, 23.618], [3.909, 8.571, 17.988], [7.456, 10.032, 19.55], [2.233, 3.52, 19.904], [7.46, 1.081, 18.222], [8.016, 3.727, 17.714], [0.44, 8.449, 18.152], [9.188, 7.744, 23.684], [2.19, 6.305, 22.161], [2.209, 0.799, 20.06], [0.473, 4.65, 19.598], [3.626, 0.658, 17.958], [9.33, 6.908, 16.29], [5.689, 6.308, 22.158], [2.121, 2.075, 18.464], [9.194, 2.491, 23.678], [5.83, 3.491, 19.299], [7.44, 8.896, 23.256], [3.87, 6.014, 18.112], [7.445, 4.9, 21.678], [0.444, 2.176, 21.859], [0.435, 10.148, 21.671], [3.79, 3.17, 17.914], [5.692, 10.188, 23.627], [2.242, 8.785, 19.817], [3.945, 10.149, 21.672], [9.195, 4.934, 23.636], [0.433, 9.908, 19.592], [2.19, 2.488, 23.684], [5.65, 5.936, 20.007], [0.462, 5.91, 17.847], [3.936, 4.898, 21.679], [3.939, 3.641, 23.26], [9.099, 8.812, 19.892], [5.69, 4.935, 23.629], [2.2, 7.394, 18.339], [5.541, 7.203, 18.263], [9.184, 7.46, 18.4], [2.058, 6.087, 19.957], [7.438, 7.425, 21.867], [9.192, 1.057, 22.151], [5.69, 2.494, 23.68], [0.44, 8.892, 23.256], [5.69, 1.059, 22.153], [2.192, 7.742, 23.687], [9.189, 10.186, 23.626], [7.441, 2.176, 21.865], [0.464, 0.777, 18.128], [5.59, 10.492, 16.708], [0.443, 3.64, 23.257], [0.44, 4.896, 21.676], [10.029, 0.636, 10.362], [9.214, 3.514, 19.896], [0.467, 7.715, 12.234], [3.59, 3.442, 11.475], [7.51, 10.632, 16.216], [7.462, 6.001, 14.032], [7.711, 9.303, 14.791], [0.524, 3.284, 18.058], [-0.748, 4.352, 15.851], [1.238, 5.89, 15.338], [6.341, 2.34, 16.113], [7.943, 9.054, 17.6], [7.424, 6.34, 18.214], [1.989, 0.801, 13.504], [3.774, 9.715, 16.139], [8.283, 1.106, 12.754], [8.065, 3.329, 15.609], [7.069, 5.572, 12.113], [8.954, 1.647, 16.153], [2.864, 7.164, 13.688], [7.537, 7.454, 15.368], [0.245, 1.826, 13.336]]}, "run_times": ["melt and quench of 2 cells with the learned potential PET-MAD, 64 runs (166 atoms): 2,075 to 6,027 s each on 4 vCPUs (AMD EPYC, Intel Xeon).", "r²SCAN relaxation, 120 runs (166 atoms): 161 to 1,134 s each on 16 vCPUs (AMD EPYC, Intel Xeon).", "HSE06 single point, 3 runs (166 atoms): 475 to 554 s each on 16 vCPUs (AMD EPYC)."]}